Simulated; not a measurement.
{"formula": "Cu2CdGeS4", "space_group": "Pmn2_1", "property": "relaxed structure and ground state", "method": {"name": "r²SCAN", "program": "ABINIT 10.8.3", "in_general": "The crystal is relaxed with density functional theory in ABINIT, a plane-wave PAW code, using r²SCAN, a meta-GGA functional, with spin. DFT starts from a learned potential's guess (PET-MAD or PET-OMat) where that lies near the starting structure, and from the starting structure too where the guess goes far. A few collinear magnetic orders are tried wherever a moment survives, and the relaxation keeps the starting symmetry unless such an order lowers it. All this is at 0 K, for perfectly ordered crystals, without zero-point energy, spin–orbit coupling, a Hubbard U or long-range dispersion forces. ABINIT's PAW files are the JTH set, which was made with PBE."}, "structure": {"cell": {"a": 7.707, "b": 6.545, "c": 6.299}, "sites": [["Cu", "4b", 0.2492, 0.1717, 0], ["Cd", "2a", 0, 0.3418, 0.4992], ["Ge", "2a", 0, 0.6774, 0.996], ["S", "2a", 0, 0.3445, 0.9033], ["S", "2a", 0, 0.7041, 0.353], ["S", "4b", 0.2307, 0.8449, 0.863]], "relaxed_in": "r²SCAN", "starting_structure": "a measured one from the Crystallography Open Database", "before_relaxation": {"space_group": "Pmn2_1", "cell": {"a": 7.692, "b": 6.555, "c": 6.299}, "sites": [["Cu", "4b", 0.248, 0.176, 0], ["Cd", "2a", 0, 0.348, 0.495], ["Ge", "2a", 0, 0.679, 0.99], ["S", "2a", 0, 0.351, 0.894], ["S", "2a", 0, 0.699, 0.338], ["S", "4b", 0.226, 0.844, 0.859]]}}, "values": {"volume_Å3_per_atom": 19.86, "density_g_per_cm3": 4.6, "formation_energy_eV_per_atom": -0.519, "band_gap_eV": 0.75, "least_direct_gap_eV": 0.75, "magnetic_order": "none"}, "measured": ["Measured at an unlisted temperature: a = 7.692 Å, b = 6.555 Å and c = 6.299 Å (Parthé et al., Acta Crystallographica B 25, 1164, 1969; COD 2107119). The relaxed volume is the same. In the measured cell, the relaxed fractional coordinates put every atom within 0.07 Å of its measured place."], "notes_on_the_results": {"notes": ["Relaxed Cu₂CdGeS₄: space group Pmn2_1, 16 atoms in the primitive cell, 19.86 Å³ per atom, 4.60 g/cm³", "Neighbours: Cu has 4 S (2 at 2.29 and 2 at 2.31 Å) [CuS₄ tetrahedron, angles 103 to 115°]. Cd has 4 S (1 at 2.54, 1 at 2.55 and 2 at 2.56 Å) [CdS₄ tetrahedron]. Ge has 4 S (2 at 2.25 and 2 at 2.26 Å) [GeS₄ tetrahedron, angles 104 to 112°]. S1 has 1 Ge at 2.26 Å, 2 Cu at 2.31 Å and 1 Cd at 2.55 Å. S2 has 1 Ge at 2.26 Å, 2 Cu at 2.29 Å and 1 Cd at 2.54 Å. S3 has 1 Ge at 2.25 Å, 2 Cu at 2.29 and 2.31 Å and 1 Cd at 2.56 Å. The shortest Cu–Cd distance is 3.72 Å, Cu–Ge 3.76 Å, Cd–Ge 3.82 Å and Cu–Cu 3.84 Å.", "Formation energy: −0.519 eV per atom, from fcc Cu (space group Fm-3m), hcp Cd (space group P6_3/mmc), Ge (space group Fd-3m) and orthorhombic S₈ (space group Fddd).", "Magnetism: no moments survive from a start with parallel spins.", "Band gap (r²SCAN): 0.75 eV, direct, at Γ."]}, "run_times": {"this_calculation": ["ABINIT, r²SCAN single point, 3 runs (16 atoms): from 5.9 min (72 k-points) to 7.7 min (3×3×3 k-mesh, spin-polarised, light settings) on 16 vCPUs (AMD EPYC), summing to 20 min.", "The learned potential PET-OMat, finite-difference Hessian to precondition DFT's relaxation (16 atoms): 8 s on 4 vCPUs (Intel Xeon).", "ABINIT, r²SCAN relaxation (16 atoms, 36 k-points, 3 steps): 9.2 min on 16 vCPUs (AMD EPYC).", "ABINIT, r²SCAN single point with band energies (16 atoms, 72 k-points, bands at 99 k-points): 19 min on 16 vCPUs (AMD EPYC).", "Together these used 13 vCPU-hours."]}}